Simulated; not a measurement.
{"formula": "NdBrF2", "space_group": "R-3m", "property": "refractive index and optical absorption", "method": {"name": "r²SCAN+rVV10 by independent particles, moved to HSE06's gap, without excitons, local fields, phonons or spin–orbit coupling", "program": "our DFT code", "known_error": "We have no test with 4f electrons held in the core, and in our tests on 54 other crystals with direct gaps over 1.2 eV, it missed the refractive index measured below the gap by 3% on average."}, "notes": ["Local fields would lower the index and the absorption most for light polarised perpendicular to its layers. In our tests on four layered semiconductors, that index less the one within the layers was 0.2 to 0.6 too high, so a large birefringence may be half the real one, and a small one many times too small or of the wrong sign. The 4f electrons of Nd are held in the core, so every transition from or to them is missing, and the real crystal can absorb light below these onsets.", "The onsets rest on HSE06's gap, which is too narrow in such halides, and leave out excitons, which lower a real edge and so take back part of that error. In our tests on five, that gap lay from 1.5 eV under the measured edge of absorption to 0.3 above it.", "The remaining notes are on the crystal's structure and ground state.", "Nd is calculated as trivalent, with its 4f electrons held in the core, so their moment and levels are left out. Its PAW file is pslibrary's, regenerated with an added f projector that was set by agreement with VASP.", "The gap in r²SCAN+rVV10 is usually too narrow, but the 4f levels that are left out, above all Pr's and Tb's, can really lie inside a wide gap, and make the real one narrower still."], "structure": {"cell": {"a": 4.077, "c": 31.684}, "sites": [["Nd", "6c", 0, 0, 0.1119], ["Br", "6c", 0, 0, 0.2843], ["F", "6c", 0, 0, 0.1863], ["F", "6c", 0, 0, 0.4508]], "relaxed_in": "r²SCAN+rVV10", "starting_structure": "a calculated one, made by putting other elements into a structure from the Materials Project or the Crystallography Open Database and relaxing it with the learned potential PET-OMat"}, "values": {"refractive_index_at_long_wavelengths": 1.81, "electronic_permittivity": 3.27, "refractive_index_at_589_nm": 1.84, "refractive_index_at_589_nm_by_polarisation": {"across c": 1.84, "along c": 1.83}, "birefringence_at_long_wavelengths": 0.011, "birefringence_at_589_nm": 0.012, "abbe_number": 41, "onset_of_direct_absorption_at_1_per_μm_eV": 6.29, "onset_above_band_gap_eV": 0.05, "onset_of_direct_absorption_at_10_per_μm_eV": 6.48, "direct_absorption_at_589_nm_per_μm": 0, "efficiency_of_an_ideal_solar_cell_0.5_μm_thick_by_direct_absorption_percent": 0.0}, "ground_state": {"method": "r²SCAN+rVV10", "program": "our DFT code", "energy_above_hull_meV_per_atom": 0, "magnetic_order_without_4f_moments": "none"}, "notes_on_the_results": {"notes": ["Every transition is moved up by 0.72 eV, which makes the least direct gap 6.24 eV, as in HSE06. That is also its band gap.", "The transition across r²SCAN+rVV10's least direct gap, at Γ, is forbidden or nearly so: its Kane energy 2|p|²/m is under 0.01 eV. The first transition at that point whose mean Kane energy is 1 eV or more lies 0.11 eV higher.", "Some polarisation reaches 1 per μm at 6.27 eV, and at 6.46 eV all of them do, a spread of 0.19 eV. By axis, it is first reached at 6.27 eV across c and 6.46 eV along c.", "Up to 13 eV, the mean ε₂, smoothed by 0.1 eV, has peaks of 6.4 at 7.7 eV, 2.6 at 9.7 eV, 4.7 at 11.4 eV and 4.1 at 12.2 eV."]}, "run_times": {"this_property": ["Our DFT code, HSE06 single point with band energies (8 atoms, 49 k-points, bands at 3 k-points): 30 s on 16 vCPUs (Intel Xeon).", "Our DFT code, r²SCAN+rVV10 single point with independent-particle optics (8 atoms, 121 k-points, 75 bands, k·p interpolation between the k-points): 31 s on 4 vCPUs (Intel Xeon).", "Our DFT code, r²SCAN+rVV10 single point with independent-particle optics (8 atoms, 121 k-points, 1 k-point for the optics, 31 empty bands): 19 s on 4 vCPUs (Intel Xeon).", "Together these used 11 vCPU-minutes."]}}